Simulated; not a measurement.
{"formula": "MoMn4Ru", "space_group": "F-43m", "property": "relaxed structure and formation energy", "method": {"name": "r²SCAN", "program": "dft", "known_error": "On magnetic metals in our tests, it missed measured formation enthalpies by 0.08 eV per atom and volumes by 2% on average. Its competing phases and elements may have used any of our builds. Put on one zero, their energies agreed within 0.13 meV per atom in nine of ten, but about one magnetic run in fifty ended in another state."}, "notes": ["A learned potential took the relaxation's first steps, and DFT finished it. No distortion of lower symmetry was looked for, except any that an order of spins or orbitals brings, so the crystal may be unstable against one.", "The hull is built from a list of measured and predicted phases of these elements, in the same method. Most of those were relaxed by a learned potential and then loosely by DFT, which in a few left the potential's cell as it was.", "In our tests the cohesive energies of 22 transition metals missed by 0.4 eV per atom on average, and a compound carries its elements' errors in proportion.", "The states at the Fermi level are averaged over about 0.1 eV.", "The formation energy is relative to bcc Mo, antiferromagnetic δ-Mn (lower in r²SCAN than its usual form) and hcp Ru.", "Our list of phases has no other structure of this formula, so none was compared.", "r²SCAN can give a metal moments that are too large, or that the real one lacks, and can choose the wrong order."], "caution": "Some of these results are doubtful; see the notes after them.", "structure": {"cell": {"a": 6.825}, "sites": [["Mo", "4a", 0, 0, 0], ["Mn", "16e", 0.6245, 0.6245, 0.6245], ["Ru", "4c", 0.25, 0.25, 0.25]], "relaxed_in": "r²SCAN", "before_relaxation": {"source": "a calculated one from the Alexandria database", "space_group": "F-43m", "cell": {"a": 6.623}, "sites": [["Mo", "4a", 0, 0, 0], ["Mn", "16e", 0.6236, 0.6236, 0.6236], ["Ru", "4c", 0.25, 0.25, 0.25]]}}, "values": {"formation_energy_eV_per_atom": 0.134, "energy_above_hull_meV_per_atom": 235, "cohesive_energy_eV_per_atom": 4.01, "band_gap_eV": 0.0, "states_at_fermi_level_per_eV_per_atom": 0.98, "unenhanced_sommerfeld_coefficient_mJ_per_K2_per_mol_of_atoms": 2.32, "density_g_per_cm3": 8.71, "volume_Å3_per_atom": 13.25, "magnetic_order": "antiferromagnetic", "kind_of_order_is_decided_in_this_method": true, "net_moment_μB_per_formula_unit": 0.0, "dimensions_of_bonding": 3, "is_polar": false, "nearest_neighbours_Å": {"Mn–Mn": 2.4, "Mn–Ru": 2.83, "Mo–Mn": 2.83}, "neighbours": {"Mo": "12 Mn at 2.83 Å and 4 Ru at 2.96 Å", "Mn": "6 Mn (3 at 2.40 and 3 at 2.42 Å), 3 Ru at 2.83 Å and 3 Mo at 2.83 Å [icosahedron]", "Ru": "12 Mn at 2.83 Å and 4 Mo at 2.96 Å"}, "lowest_mixture_of_other_formulas": [{"formula": "Mn3Ru", "space_group": "P4/mmm", "share_of_atoms": 0.667, "formation_energy_eV_per_atom": -0.151, "structure_is_from": "our own calculations"}, {"formula": "Mn", "share_of_atoms": 0.167}, {"formula": "Mo", "share_of_atoms": 0.167}], "energy_above_that_mixture_meV_per_atom": 235}, "notes_on_the_results": {"notes": ["In its magnetic order, a distortion strains the crystal by up to 0.8% and shifts atoms by up to 0.07 Å, which is averaged out in the structure that is given."]}, "run_times": {"relaxation_and_ground_state": ["The learned potential PET-OMat, first guess at the structure, which DFT may not use (6 atoms): 10 s on 4 vCPUs (AMD EPYC).", "r²SCAN single point, 4 runs (6 atoms, spin-polarised): from 15 s (432 k-points, light settings) to 37 s (5×5×5 k-mesh) on 4 vCPUs (AMD EPYC), summing to 88 s.", "r²SCAN relaxation, 3 runs (6 atoms, 8×8×8 k-mesh, spin-polarised): from 22 s (7 steps) to 24 s (9 steps) on 4 vCPUs, summing to 68 s.", "r²SCAN relaxation, 5 runs (spin-polarised): from 13 s (6 atoms, 8×8×8 k-mesh, 6 steps) to 40 s (12 atoms, 256 k-points, 10 steps) on 16 vCPUs (AMD EPYC), summing to 2.4 min.", "r²SCAN single point, 23 runs: from 6 s (6 atoms, 432 k-points, light settings) to 49 s (6 atoms, 1,152 k-points, spin-polarised) on 4 vCPUs, summing to 8.9 min.", "r²SCAN single point, 2 runs (12 atoms, 500 k-points, spin-polarised): 22 to 24 s each on 16 vCPUs (AMD EPYC).", "r²SCAN single point with band energies (12 atoms, 500 k-points, bands at 236 k-points, spin-polarised): 53 s on 16 vCPUs (AMD EPYC).", "Together these used 1.9 vCPU-hours."]}}